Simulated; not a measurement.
{"step": "CCHCH2CCCHCHC* → CCH2CHC* + CCHCHC*", "face": "Rh(211)", "about": "Part of a network of reactions for the thermal atomic layer deposition of Rh on itself. The slab was cut from the crystal at rev-vdW-DF2's lattice (a = 3.811 Å), and is 8.4 Å thick, with its lowest 50% of atoms held. It has (111) terraces three atoms wide, between (100) steps. In rev-vdW-DF2's tests of this slab with Cl, CO and an adatom, a finer k-mesh than the energies' moved an energy of adsorption by up to 0.02 eV (1.3%), a wider cell (where the site was the same) by 0.006 eV (0.4%), and more held layers by 0.03 eV (1.7%), where the percentages are of those energies' mean size. The clean slab has no moment in rev-vdW-DF2, but r²SCAN+rVV10 has a magnetic state that is 2 meV an atom lower, which isn't used.", "method": "Plane-wave PAW DFT in our DFT code. rev-vdW-DF2 made the structures and vibrations, from starts that learned potentials proposed, and r²SCAN+rVV10, optB88-vdW and RPBE are single points on those structures. optB88-vdW is close kin to rev-vdW-DF2, so their agreement shows little, and RPBE has no dispersion, so it binds large fragments too weakly. A star marks what is adsorbed. Each fragment is alone in its cell on a clean face, where a film that grows is crowded and rough. Energies are electronic, with no zero-point energy unless they say so. The slab is Rh72, with its lowest 36 atoms held, in a cell of 1.07 nm² by 25 Å, with a dipole correction. Its k-mesh is 2×2 shifted for structures and 3×3 for energies, which are extrapolated from a Gaussian smearing of 0.2 eV. Each energy had a search for lower electronic states. rev-vdW-DF2's also tested for a magnet, and the other methods have spin only where it found one. Wavenumbers are with the slab held still, so by the reduced mass the stretch of a bond to one of its atoms is too low, by up to about half where that atom is much the lighter. Reactants and products are each at their lowest found, and apart, from runs that aren't among those timed here. Atoms count as bonded within 1.22 times the sum of their covalent radii plus 0.1 Å, and hollows of different stacking aren't told apart.", "search": "The learned potential PET-MAD began 18 scans and 40 guesses with the bonds half made, and refined the lowest, which it also tried at 24 other places. Another learned potential climbed from 32 copies of the lowest tops. DFT tried 4 of the lowest paths, and a lower one may exist. Moves between sites and conformers are taken to be faster than the step. One calculator jumped between all these structures, which is the likely cause of any warning on its trajectory's energy.", "known_errors": ["Against 15 barriers of small molecules on Ru, Rh, Ir and NiAl, derived from measurements (three are those of functionals that match molecular beams, one of them RPBE), the mean absolute error was 0.41 eV (46% of the mean size) in rev-vdW-DF2, 0.50 (55%) in r²SCAN+rVV10, 0.35 (39%) in optB88-vdW and 0.16 (18%) in RPBE. On average rev-vdW-DF2 put the 7 from the gas 0.56 eV (77%) too low, the 5 splittings on the surface 0.29 eV (31%) too low and the 3 recombinations 0.28 eV (22%) too high. In rev-vdW-DF2, 29 differences between them of over 0.2 eV (0.87 on average) were 58% off, and 86% had the right sign. So rev-vdW-DF2 missed our pass mark (0.2 eV and 25%, with differences under 50% off and 85% right in sign). RPBE met it. Trends between faces are barely tested. No measured case had a halogen, a precursor or a large ligand, or was on Mo or a silicide.", "A random 162 steps were searched again on PET-MAD alone, about three times as hard and from another seed. In rev-vdW-DF2 its top was over 0.1 eV lower (about 14% of a typical barrier) in 24, and that much higher in 11. Only 10 of the lower ones were converged saddles that lead to the products, and those were at most 0.5 eV lower.", "As a test of the program alone, VASP made r²SCAN+rVV10 single points on the same structures for 1099 steps of smaller fragments without spin. Its barriers differed from our DFT code's by a mean 0.004 eV (0.6% of their mean size), and by at most 0.03."], "outcome": "The top is a saddle that was converged on DFT's forces, with a negative curvature along its mode. DFT relaxations from its two sides gave the structures before and after it. Those could stop at 0.05 eV/Å, so either may be a shelf and no true minimum.", "top_above_the_reactants_eV": {"rev-vdW-DF2": 1.6, "r²SCAN+rVV10": 1.55, "optB88-vdW": 1.69, "RPBE": 1.65, "range": "0.14 eV, 9% of their mean size (0.14 eV without RPBE)"}, "reaction_energy_eV": {"rev-vdW-DF2": -0.07, "r²SCAN+rVV10": -0.24, "optB88-vdW": 0.0, "RPBE": -0.09, "range": "0.24 eV, of values near zero (0.24 eV without RPBE)", "signs": "too near zero to tell"}, "rates": {"about": "By transition-state theory, at kT/h over the highest in free energy of the top and the two sides, with no tunnelling, diffusion or count of equivalent paths. Where two fragments meet, a constant is per site, and is to be multiplied by both coverages. The adsorbate's atoms vibrate harmonically on a rigid slab, with imaginary modes and those under 50 cm⁻¹ raised to that, which understates the entropy of what is loosely bound.", "°C": [200, 300, 400], "forward": {"rev-vdW-DF2_zero_point_change_to_the_top_eV": -0.04, "rev-vdW-DF2_prefactor_over_the_top_at_300_°C_per_s": "1.2e+13", "log10_rate_constant_per_s": {"rev-vdW-DF2": [-3.6, -0.7, 1.4], "r²SCAN+rVV10": [-3.2, -0.3, 1.7], "optB88-vdW": [-4.6, -1.5, 0.7], "RPBE": [-4.2, -1.1, 1.0], "range": [1.4, 1.2, 1.0], "range_without_RPBE": [1.4, 1.2, 1.0]}}, "backward": {"rev-vdW-DF2_zero_point_change_to_the_top_eV": -0.01, "rev-vdW-DF2_prefactor_over_the_top_at_300_°C_per_s": "8.9e+12", "log10_rate_constant_per_s": {"rev-vdW-DF2": [-4.7, -1.6, 0.6], "r²SCAN+rVV10": [-6.1, -2.8, -0.4], "optB88-vdW": [-5.0, -1.8, 0.4], "RPBE": [-5.5, -2.2, 0.0], "range": [1.4, 1.2, 1.0], "range_without_RPBE": [1.4, 1.2, 1.0]}}}, "in_rev-vdW-DF2": {"apart": {"CCHCH2CCCHCHC*": "C to 3 Rh (×2); C to 1 Rh (×3); C to 2 Rh (×2)", "CCH2CHC*": "C to 3 Rh (×2); C to 1 Rh", "CCHCHC*": "C to 3 Rh (×2); C to 1 Rh (×2)"}, "along_the_path": {"before": {"eV_against_the_top_on_the_structures_mesh": -1.62, "parting_C6–C7_Å": 1.43, "bonded": "C to 3 Rh (×2); C to 1 Rh (×3); C to 2 Rh (×2)"}, "top": {"eV_against_the_top_on_the_structures_mesh": 0.0, "parting_C6–C7_Å": 1.97, "bonded": "C to 3 Rh (×2); C to 1 Rh (×3); C to 4 Rh; C to 2 Rh"}, "after": {"eV_against_the_top_on_the_structures_mesh": -1.06, "parting_C6–C7_Å": 2.81, "bonded": "C to 3 Rh (×2); C to 1 Rh (×3); C to 4 Rh (×2)"}}, "at_the_top": {"bonds_to_the_slab_Å": {"C1–Rh(s)": [2.0, 2.0, 2.02], "C2–Rh(s)": [2.42], "C4–Rh(s)": [2.17], "C6–Rh(s)": [2.11, 2.12, 2.12, 2.28], "C7–Rh(s)": [1.9, 1.98], "C11–Rh(s)": [2.24], "C13–Rh(s)": [1.95, 1.98, 2.06]}, "own_bonds_Å": {"C1–C2": 1.44, "C2–C4": 1.44, "C4–C6": 1.45, "C7–C8": 1.49, "C8–C11": 1.51, "C11–C13": 1.41}, "bader_charge_e": -1.1, "bader_charges_e": {"C1": -0.31, "C2": -0.07, "C4": -0.05, "C6": -0.34, "C7": -0.24, "C8": 0.06, "C11": -0.06, "C13": -0.33}, "work_function_eV": {"clean": 5.15, "with_it": 4.33}, "d_band_centre_of_the_bonded_atoms_when_clean_eV": -1.81, "largest_move_of_a_slab_atom_Å": 0.18, "wavenumbers_cm-1": "409i 186 211 221 281 285 316 368 391 409 429 443 469 472 492 568 694 697 763 781 835 873 932 1014 1088 1093 1124 1129 1160 1239 1285 1315 1354 1378 2876 2915 3023 3040 3057", "structure_Å": "C1 0.00 0.00 0.08; C2 -0.73 -0.26 1.30; H3 -0.25 -0.74 2.16; C4 -1.99 0.41 1.46; H5 -2.46 0.50 2.44; C6 -2.59 0.93 0.24; C7 -4.08 2.16 0.60; C8 -3.91 3.06 1.77; H9 -4.68 2.85 2.54; H10 -2.92 2.85 2.24; C11 -3.96 4.51 1.35; H12 -3.70 5.24 2.13; C13 -4.77 4.91 0.27; Rh(s) 0.85 -1.12 -1.33; Rh(s) -1.25 0.62 -1.38; Rh(s) 1.22 1.43 -0.58; Rh(s) -2.65 -1.18 0.15; Rh(s) -3.27 2.32 -1.20; Rh(s) -4.81 0.48 0.08; Rh(s) -2.90 4.89 -0.59; Rh(s) -5.42 3.96 -1.33; Rh(s) -5.11 6.59 -0.64"}}, "run_times": ["a search for a fragment's poses with the learned potential PET-MAD (85 atoms): 731 s on 16 vCPUs (AMD EPYC).", "a search for a step's saddles with the learned potential PET-MAD (85 atoms): 1,024 s on 16 vCPUs (Intel Xeon).", "rev-vdW-DF2 search for a saddle and its ends in our DFT code, with the learned potential PET-MAD choosing the steps, 2 runs (85 atoms): 817 to 1,230 s each on 16 vCPUs (AMD EPYC, Intel Xeon).", "rev-vdW-DF2 relaxation of a slab in our DFT code (72 atoms): 34 s on 16 vCPUs (AMD EPYC).", "rev-vdW-DF2 single point on a slab in our DFT code, with a search for lower electronic states, 3 runs (72 to 85 atoms): 25 to 363 s each on 16 vCPUs (AMD EPYC).", "r²SCAN+rVV10 single point on a slab in our DFT code, with a search for lower electronic states, 2 runs (72 to 85 atoms): 122 to 421 s each on 16 vCPUs (AMD EPYC).", "optB88-vdW single point on a slab in our DFT code, with a search for lower electronic states, 2 runs (72 to 85 atoms): 38 to 113 s each on 16 vCPUs (AMD EPYC, Intel Xeon).", "RPBE single point on a slab in our DFT code, with a search for lower electronic states, 2 runs (72 to 85 atoms): 29 to 42 s each on 16 vCPUs (AMD EPYC).", "searches for saddles and their ends with a learned potential, and not DFT (85 atoms): 29 s on one shared H100.", "rev-vdW-DF2 force constants of an adsorbate by finite differences in our DFT code, 3 runs (85 atoms): 474 to 1,435 s each on 16 vCPUs (AMD EPYC, Intel Xeon)."]}